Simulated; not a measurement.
{"material": "amorphous Al₀.₉Ti₀.₁O₁.₁₃N₀.₂₈ on GaN", "family": "amorphous insulators on GaN and silicon carbide", "design": {"channel": "GaN", "host": "Al", "guest": "Ti", "share": 0.1, "nitrogen": 0.2}, "what": "one cell of amorphous Al₀.₉Ti₀.₁O₁.₁₃N₀.₂₈", "formula": "Al46Ti5N14O58", "method": "Quenched from the melt with the learned potential PET-MAD, which also gave the vibrations, and relaxed with its cell in r²SCAN (our DFT code). The gap with vibrations is from one snapshot, so its difference from the gap at rest is noisy. A gap is at Γ. It passes over one filled level for every 20 anions, and up to as many empty ones that are spread over fewer than ten atoms. The optical permittivity is from r²SCAN in VASP.", "check_against_measurements": {"summary": "Barriers for holes were compared with 18 photoemission values from three groups, mostly of simple oxides on GaN. A change of insulator within one group's values was 0.63 eV off, against 1.03 eV for predicting no change, but among the metal oxides alone it was hardly better than predicting no change. Barriers for electrons failed the same check (1.6 eV off, no better than no change), and oxynitrides, the interface's own dipole and the other properties are unchecked.", "properties": {"barrier for holes": {"bar": "missed, with an error in a change of 0.63 eV, where 0.5 was allowed and predicting no change gives 1.03", "least_change_taken_as_resolved": "0.65 eV"}}, "failed": {"barrier for electrons": "an error in a change of 1.63 eV, against a bar of 0.50 and 1.60 for predicting no change"}}, "known_limit": "Against 12 measured cases on GaN and SiC, ten of this method's conduction edges were within about 0.8 eV, as often high as low. MgO's was about 3 eV too low, and that of an oxide of Al and Ti 1.5 eV too high. So a change in the barrier for electrons between insulators was no better than predicting none.", "caveats": ["By our own rule, a cell is partly crystallised if its cations' strongest Bragg peak is over half a perfect crystal's. Glassy ones have 0.15 to 0.4 of it, and some lie between.", "The hybrid's gaps of these glasses can miss those of real films by about 2 eV either way. Silica's is 9.9 eV against a measured 8.9 (Afanas'ev and Stesmans, 2000), and MgO's barriers on GaN are 2.3 eV for holes and 0.1 for electrons, against a measured 1.2 and 2.8 (Supardan and colleagues, 2019)."], "quench_ps": 14.1, "partly_crystallised": false, "gap_ev": {"r2scan": 3.534, "hse06": 4.739, "dielectric_dependent_pbe0": 5.897, "dielectric_dependent_pbe0_with_vibrations": 5.428}, "cations": {"Al": {"anions_around": 4.435, "median_bond_angstrom": 1.834}, "Ti": {"anions_around": 5.2, "median_bond_angstrom": 1.964}}, "largest_force_left_ev_angstrom": 0.02, "structure_from_learned_potential": {"lattice_angstrom": [[11.085, 0.0, 0.0], [0.0, 11.085, 0.0], [0.0, 0.0, 11.085]], "sites_fractional": [["Al", 0.5231, 0.6217, 0.2296], ["O", 0.6841, 0.9455, 0.5635], ["O", 0.0071, 0.8541, 0.1272], ["O", 0.3824, 0.109, 0.9015], ["Al", 0.6685, 0.7782, 0.5954], ["Al", 0.9968, 0.9349, 0.2868], ["O", 0.0047, 0.089, 0.2111], ["Al", 0.8023, 0.6079, 0.2694], ["Al", 0.8374, 0.9548, 0.5208], ["Al", 0.2218, 0.0233, 0.397], ["Al", 0.2447, 0.0363, 0.9054], ["O", 0.6658, 0.5164, 0.2709], ["O", 0.8495, 0.1616, 0.0754], ["O", 0.2756, 0.3956, 0.3753], ["O", 0.9763, 0.4216, 0.8286], ["Al", 0.8807, 0.7538, 0.107], ["Al", 0.459, 0.9117, 0.2992], ["O", 0.9021, 0.7756, 0.8013], ["Al", 0.1667, 0.8849, 0.1309], ["Al", 0.7632, 0.6889, 0.8407], ["N", 0.4623, 0.0001, 0.6745], ["Al", 0.3059, 0.1327, 0.1657], ["O", 0.719, 0.3682, 0.0786], ["O", 0.0424, 0.328, 0.4288], ["O", 0.7395, 0.997, 0.8208], ["O", 0.5001, 0.1461, 0.4509], ["O", 0.0549, 0.2354, 0.6823], ["Ti", 0.057, 0.6527, 0.4012], ["O", 0.7895, 0.2539, 0.8461], ["O", 0.0953, 0.3572, 0.18], ["Ti", 0.3494, 0.3891, 0.6615], ["O", 0.5052, 0.4015, 0.0049], ["O", 0.9086, 0.5483, 0.3752], ["Al", 0.4301, 0.3842, 0.152], ["O", 0.0496, 0.6577, 0.5704], ["O", 0.834, 0.5866, 0.7055], ["O", 0.2582, 0.8798, 0.8795], ["N", 0.38, 0.54, 0.1898], ["O", 0.7194, 0.3993, 0.4579], ["Al", 0.0823, 0.3108, 0.8204], ["Al", 0.3912, 0.8802, 0.5763], ["N", 0.2566, 0.1697, 0.3232], ["N", 0.4436, 0.0449, 0.1891], ["Al", 0.4895, 0.62, 0.5503], ["Al", 0.5462, 0.019, 0.0559], ["Al", 0.6385, 0.7907, 0.0799], ["Ti", 0.3801, 0.2668, 0.4366], ["Al", 0.4492, 0.2565, 0.9413], ["Al", 0.6936, 0.3343, 0.2346], ["Al", 0.758, 0.4974, 0.5889], ["O", 0.1627, 0.9314, 0.281], ["O", 0.0011, 0.7899, 0.3617], ["O", 0.2772, 0.7796, 0.0956], ["N", 0.4508, 0.2886, 0.7687], ["O", 0.6919, 0.1688, 0.2401], ["Al", 0.8221, 0.432, 0.8051], ["O", 0.903, 0.4131, 0.5768], ["O", 0.1146, 0.0375, 0.5073], ["Al", 0.9291, 0.7056, 0.6597], ["Al", 0.5716, 0.4388, 0.4042], ["O", 0.1413, 0.5865, 0.2621], ["N", 0.5193, 0.8788, 0.9643], ["O", 0.6578, 0.175, 0.6378], ["O", 0.7434, 0.5342, 0.9041], ["Al", 0.7717, 0.132, 0.7403], ["Al", 0.7319, 0.2306, 0.9946], ["O", 0.7752, 0.764, 0.9885], ["Al", 0.5507, 0.1314, 0.2964], ["Al", 0.8852, 0.3889, 0.417], ["N", 0.1558, 0.521, 0.0246], ["O", 0.2127, 0.0886, 0.7577], ["O", 0.2301, 0.3765, 0.8441], ["O", 0.9136, 0.5945, 0.1414], ["Al", 0.0808, 0.0713, 0.6551], ["O", 0.5864, 0.1643, 0.9905], ["Al", 0.3713, 0.1335, 0.7307], ["O", 0.1467, 0.6673, 0.7687], ["Al", 0.9046, 0.9341, 0.7977], ["Al", 0.2986, 0.5489, 0.3371], ["N", 0.5207, 0.3221, 0.2844], ["Al", 0.5735, 0.0566, 0.5637], ["Ti", 0.0029, 0.1111, 0.0408], ["O", 0.5965, 0.9726, 0.3534], ["O", 0.8512, 0.3075, 0.2852], ["Al", 0.1764, 0.8243, 0.7541], ["O", 0.8397, 0.7967, 0.5617], ["Al", 0.287, 0.616, 0.0805], ["Al", 0.0518, 0.5142, 0.1522], ["O", 0.976, 0.0149, 0.918], ["Al", 0.1873, 0.3501, 0.0372], ["N", 0.4814, 0.3838, 0.5423], ["Al", 0.7247, 0.9155, 0.2769], ["O", 0.0555, 0.9192, 0.7207], ["O", 0.5931, 0.6298, 0.0798], ["O", 0.3699, 0.5689, 0.6473], ["O", 0.1788, 0.4551, 0.6245], ["Al", 0.636, 0.4935, 0.0106], ["O", 0.3559, 0.9344, 0.4249], ["O", 0.3063, 0.2337, 0.5845], ["Al", 0.1539, 0.3018, 0.3199], ["O", 0.6755, 0.9496, 0.1255], ["O", 0.197, 0.0344, 0.0624], ["O", 0.6532, 0.6127, 0.5446], ["N", 0.3277, 0.2736, 0.0791], ["Al", 0.58, 0.3132, 0.664], ["O", 0.4695, 0.5731, 0.3937], ["O", 0.6931, 0.4107, 0.7055], ["N", 0.7662, 0.7619, 0.2319], ["Al", 0.2132, 0.6281, 0.6095], ["O", 0.8919, 0.0501, 0.655], ["O", 0.2681, 0.7982, 0.6299], ["Al", 0.5959, 0.9055, 0.8122], ["O", 0.5058, 0.7777, 0.5409], ["Ti", 0.2185, 0.5514, 0.8673], ["O", 0.0888, 0.237, 0.9642], ["Al", 0.853, 0.1456, 0.2507], ["O", 0.505, 0.7794, 0.2287], ["Al", 0.0538, 0.3642, 0.5854], ["Al", 0.376, 0.7949, 0.954], ["N", 0.6441, 0.7627, 0.7557], ["O", 0.2336, 0.6409, 0.449], ["N", 0.853, 0.998, 0.356], ["N", 0.3472, 0.6344, 0.923]]}, "structure_after_r2scan": {"lattice_angstrom": [[10.961, -0.031, 0.007], [-0.031, 10.947, 0.045], [0.007, 0.045, 11.323]], "sites_fractional": [["Al", 0.5257, 0.62, 0.2296], ["O", 0.684, 0.9478, 0.5593], ["O", 0.0064, 0.8546, 0.1286], ["O", 0.3784, 0.111, 0.9008], ["Al", 0.6685, 0.7799, 0.5988], ["Al", 0.996, 0.9343, 0.2849], ["O", 0.0046, 0.0892, 0.2073], ["Al", 0.8051, 0.6064, 0.2683], ["Al", 0.8394, 0.9572, 0.519], ["Al", 0.2212, 0.0203, 0.3988], ["Al", 0.2389, 0.0371, 0.9058], ["O", 0.6674, 0.5134, 0.2694], ["O", 0.8506, 0.1626, 0.0724], ["O", 0.2747, 0.3955, 0.3783], ["O", 0.9782, 0.4248, 0.8288], ["Al", 0.8796, 0.7532, 0.1053], ["Al", 0.4572, 0.909, 0.3009], ["O", 0.9037, 0.7745, 0.8037], ["Al", 0.1674, 0.8839, 0.133], ["Al", 0.7622, 0.6913, 0.841], ["N", 0.4622, 0.9997, 0.6762], ["Al", 0.3039, 0.1305, 0.1695], ["O", 0.7198, 0.3689, 0.077], ["O", 0.0399, 0.3193, 0.4314], ["O", 0.7412, 0.9991, 0.8185], ["O", 0.5026, 0.1455, 0.4512], ["O", 0.0537, 0.2367, 0.6846], ["Ti", 0.0589, 0.6525, 0.4031], ["O", 0.7892, 0.2561, 0.8459], ["O", 0.0934, 0.3546, 0.1877], ["Ti", 0.345, 0.3925, 0.6631], ["O", 0.5033, 0.4021, 0.0057], ["O", 0.9122, 0.5466, 0.3719], ["Al", 0.4306, 0.3816, 0.1525], ["O", 0.0508, 0.6598, 0.5687], ["O", 0.8363, 0.5866, 0.7058], ["O", 0.2552, 0.8792, 0.8791], ["N", 0.3804, 0.5375, 0.1906], ["O", 0.7201, 0.4001, 0.46], ["Al", 0.0839, 0.3124, 0.8199], ["Al", 0.3915, 0.8795, 0.5766], ["N", 0.2583, 0.1684, 0.3254], ["N", 0.4423, 0.0426, 0.1905], ["Al", 0.4919, 0.6161, 0.5452], ["Al", 0.5454, 0.0192, 0.0588], ["Al", 0.6388, 0.7914, 0.0781], ["Ti", 0.3789, 0.2656, 0.4426], ["Al", 0.4465, 0.2579, 0.9404], ["Al", 0.6939, 0.3343, 0.2297], ["Al", 0.7607, 0.4988, 0.5884], ["O", 0.1644, 0.9321, 0.2798], ["O", 0.0009, 0.7901, 0.3618], ["O", 0.2756, 0.7774, 0.0932], ["N", 0.4503, 0.2904, 0.7688], ["O", 0.6917, 0.1666, 0.2351], ["Al", 0.8227, 0.4368, 0.8036], ["O", 0.9053, 0.4161, 0.5736], ["O", 0.1164, 0.0368, 0.5098], ["Al", 0.9333, 0.7079, 0.6628], ["Al", 0.5728, 0.4354, 0.4027], ["O", 0.1432, 0.5874, 0.2644], ["N", 0.5196, 0.8796, 0.965], ["O", 0.6585, 0.1779, 0.6386], ["O", 0.7414, 0.5354, 0.9021], ["Al", 0.7736, 0.1361, 0.7391], ["Al", 0.7325, 0.2318, 0.9921], ["O", 0.7756, 0.7644, 0.9881], ["Al", 0.5501, 0.1312, 0.2973], ["Al", 0.8837, 0.3867, 0.4176], ["N", 0.1546, 0.5154, 0.0291], ["O", 0.2101, 0.0891, 0.7591], ["O", 0.2331, 0.3834, 0.8287], ["O", 0.9138, 0.5936, 0.1417], ["Al", 0.0799, 0.0717, 0.6544], ["O", 0.585, 0.1649, 0.9906], ["Al", 0.371, 0.1333, 0.7342], ["O", 0.143, 0.6652, 0.7671], ["Al", 0.9046, 0.9346, 0.7971], ["Al", 0.2999, 0.5498, 0.3364], ["N", 0.5219, 0.3193, 0.2835], ["Al", 0.5738, 0.0596, 0.5668], ["Ti", 0.0031, 0.109, 0.0394], ["O", 0.596, 0.971, 0.3499], ["O", 0.85, 0.3086, 0.2856], ["Al", 0.1769, 0.824, 0.7544], ["O", 0.8428, 0.8001, 0.5671], ["Al", 0.2882, 0.6121, 0.0804], ["Al", 0.0522, 0.5142, 0.1581], ["O", 0.979, 0.0155, 0.9152], ["Al", 0.1814, 0.3459, 0.0505], ["N", 0.4822, 0.3858, 0.5416], ["Al", 0.7238, 0.9145, 0.2751], ["O", 0.0545, 0.9179, 0.7187], ["O", 0.5928, 0.6297, 0.081], ["O", 0.3715, 0.5695, 0.6449], ["O", 0.1796, 0.4547, 0.6155], ["Al", 0.636, 0.4949, 0.0099], ["O", 0.3558, 0.9322, 0.4271], ["O", 0.3061, 0.2327, 0.5865], ["Al", 0.1534, 0.2995, 0.325], ["O", 0.6763, 0.9493, 0.1251], ["O", 0.1954, 0.0331, 0.062], ["O", 0.657, 0.6154, 0.5451], ["N", 0.3258, 0.2714, 0.0805], ["Al", 0.5788, 0.3161, 0.6641], ["O", 0.4725, 0.5727, 0.3908], ["O", 0.6946, 0.4125, 0.7042], ["N", 0.7662, 0.7609, 0.2286], ["Al", 0.2141, 0.629, 0.6069], ["O", 0.8925, 0.0543, 0.653], ["O", 0.2673, 0.7976, 0.6317], ["Al", 0.5942, 0.9068, 0.8136], ["O", 0.5059, 0.7764, 0.5419], ["Ti", 0.2113, 0.5519, 0.8708], ["O", 0.0907, 0.2393, 0.9636], ["Al", 0.8534, 0.1459, 0.2493], ["O", 0.5023, 0.7778, 0.2292], ["Al", 0.0536, 0.361, 0.5829], ["Al", 0.3738, 0.7953, 0.9544], ["N", 0.6432, 0.765, 0.7561], ["O", 0.2366, 0.6421, 0.4485], ["N", 0.8534, 0.9987, 0.3549], ["N", 0.3433, 0.633, 0.9239]]}, "run_times": ["r²SCAN and HSE06 on the channel's crystal in our DFT code (4 atoms): 11 s on 16 vCPUs (Intel Xeon).", "melt, quench and vibrations of the glass with PET-MAD, 6 runs (123 atoms): 1,137 to 3,068 s each on 4 vCPUs (AMD EPYC, Intel Xeon).", "r²SCAN relaxation of the glass in our DFT code, 6 runs (123 atoms): 226 to 616 s each on 16 vCPUs (Intel Xeon).", "levels of the glass in our DFT code, once with HSE06 and twice with dielectric-dependent PBE0, 6 runs (123 atoms): 211 to 908 s each on 16 vCPUs (Intel Xeon).", "melt and quench of the insulator on the channel with PET-MAD, 10 runs (306 atoms): 1,052 to 1,676 s each on 16 vCPUs (AMD EPYC, Intel Xeon).", "r²SCAN relaxation of the stack in our DFT code, 10 runs (396 atoms): 310 to 916 s each on 16 vCPUs (AMD EPYC, Intel Xeon)."]}